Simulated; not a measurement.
{"material": "amorphous Si₀.₉Zr₀.₁O₂ on GaAs", "family": "amorphous insulators on silicon, germanium and other cubic channels", "design": {"channel": "GaAs", "host": "Si", "guest": "Zr", "share": 0.1, "nitrogen": 0}, "what": "one periodic stack of amorphous Si₀.₉Zr₀.₁O₂ and GaAs(001), with two interfaces", "formula": "Ga48Zr5As40O108Si43", "method": "A stack is periodic, with two abrupt interfaces on GaAs(001), and has no native oxide, interlayer, hydrogen or fixed charge. Both of the channel's faces end in Ga. The insulator has just enough extra anions to take the electrons of the faces' cut bonds. The insulator was melted and quenched between the faces by the learned potential PET-MAD, with every mass set to 25 u, under restraints that keep the channel whole, its back bonds free of anions, the anions apart and the film unpolarised. Then r²SCAN relaxed it for up to about eight steps at one k-point, with the channel's inner planes held, and lined up the two sides by the potentials at their atoms. The insulator's edges are medians over 6 cells of the glass alone, which PET-MAD quenched and r²SCAN relaxed. They are from PBE0 with 1/ε∞ of exact exchange, in one snapshot of PET-MAD's zero-point and 300 K vibrations. The channel's edges are HSE06's at r²SCAN's lattice, with the valence edge raised as spin–orbit coupling raises r²SCAN's. The code is our DFT code, but for the channel's lattice and spin–orbit shift and the glass's ε∞, which are VASP's.", "check_against_measurements": {"summary": "This method failed its check, against internal photoemission from one group on 12 channels and photoemission from seven groups on silicon. Between channels, a change in the insulator's conduction edge over the channel's valence edge was 0.68 eV off (root mean square), where 0.5 was allowed and predicting no change gives 0.70. A change of insulator was 0.69 eV off for electrons, against 0.64, and 0.87 for holes, against 0.92. Without silica, both were about twice as far off as predicting no change. Against internal photoemission, the conduction edges of insulators other than silica lay 0.5 eV too low on silicon, on average, and 0.5 eV too high on germanium. Barriers for holes were 0.7 eV too high on average, and Al₂O₃'s and HfO₂'s on silicon 0.9 to 2.3 eV too high. Nine of the alloy channels weren't compared, SiGe among them. The channel's gap, which the barrier for electrons subtracts, is unchecked, as are the density, the permittivity and the bonds.", "properties": {}}, "caveats": ["The potential feels no long-range field, and it sets where the ions near the interface end up, and so the interface's dipole. Melting eight pairs again in r²SCAN moved their mean barriers by up to 0.7 eV, and the standard errors leave that out.", "A stack has a gap if r²SCAN gives it over 0.3 eV at its one k-point. The others are averaged in, and the mean is unsound if they are the majority.", "By our own rule, a cell is partly crystallised if its cations' strongest Bragg peak is over half a perfect crystal's. Glassy ones have 0.15 to 0.4 of it, and some lie between.", "The hybrid's gaps of these glasses can miss those of real films by about 2 eV either way. Silica's is 9.9 eV against a measured 8.9 (Afanas'ev and Stesmans, 2000)."], "this_stack": {"electron_barrier_ev": 3.327, "hole_barrier_ev": 4.832, "r2scan_gap_at_one_k_point_ev": 1.52}, "mean_of_all_stacks": {"electron_barrier_ev": 3.791, "hole_barrier_ev": 4.368, "percent_with_a_gap": 90.0}, "partly_crystallised": false, "strongest_bragg_peak_of_the_cations": 0.173, "mean_atom_of_the_channel_faces": {"bonds_to_insulator_anions": 1.812, "bonds_to_insulator_cations": 0.125, "bonds_along_the_face": 0.0, "share_with_under_four_bonds": 0.188}, "largest_force_left_ev_angstrom": 0.078, "quench_ps": 13.8, "structure_from_learned_potential": {"lattice_angstrom": [[11.336, 0.0, 0.0], [0.0, 11.336, 0.0], [0.0, 0.0, 33.961]], "sites_fractional": [["Ga", 0.0021, 0.9937, 0.4091], ["Ga", 0.2506, 0.2379, 0.403], ["Ga", 0.004, 0.4844, 0.4192], ["Ga", 0.2975, 0.7628, 0.4194], ["Ga", 0.4788, 0.988, 0.4164], ["Ga", 0.8046, 0.2665, 0.4231], ["Ga", 0.5595, 0.539, 0.4074], ["Ga", 0.7553, 0.739, 0.4171], ["As", 0.1274, 0.3772, 0.3722], ["As", 0.3821, 0.1157, 0.3677], ["As", 0.1412, 0.865, 0.3773], ["As", 0.3866, 0.6225, 0.3752], ["As", 0.6425, 0.3637, 0.3795], ["As", 0.8816, 0.129, 0.3734], ["As", 0.6328, 0.882, 0.3787], ["As", 0.8861, 0.6198, 0.3764], ["Ga", 0.0036, 0.2516, 0.3315], ["Ga", 0.2463, 0.9956, 0.3311], ["Ga", 0.0023, 0.7475, 0.3346], ["Ga", 0.2542, 0.5024, 0.3329], ["Ga", 0.5082, 0.2561, 0.3334], ["Ga", 0.7497, 0.0018, 0.334], ["Ga", 0.5079, 0.7583, 0.3345], ["Ga", 0.7554, 0.4996, 0.335], ["As", 0.125, 0.125, 0.2921], ["As", 0.375, 0.375, 0.2921], ["As", 0.125, 0.625, 0.2921], ["As", 0.375, 0.875, 0.2921], ["As", 0.625, 0.125, 0.2921], ["As", 0.875, 0.375, 0.2921], ["As", 0.625, 0.625, 0.2921], ["As", 0.875, 0.875, 0.2921], ["Ga", 0.0, 0.0, 0.2504], ["Ga", 0.25, 0.25, 0.2504], ["Ga", 0.0, 0.5, 0.2504], ["Ga", 0.25, 0.75, 0.2504], ["Ga", 0.5, 0.0, 0.2504], ["Ga", 0.75, 0.25, 0.2504], ["Ga", 0.5, 0.5, 0.2504], ["Ga", 0.75, 0.75, 0.2504], ["As", 0.125, 0.375, 0.2086], ["As", 0.375, 0.125, 0.2086], ["As", 0.125, 0.875, 0.2086], ["As", 0.375, 0.625, 0.2086], ["As", 0.625, 0.375, 0.2086], ["As", 0.875, 0.125, 0.2086], ["As", 0.625, 0.875, 0.2086], ["As", 0.875, 0.625, 0.2086], ["Ga", 0.0, 0.25, 0.1669], ["Ga", 0.25, 0.0, 0.1669], ["Ga", 0.0, 0.75, 0.1669], ["Ga", 0.25, 0.5, 0.1669], ["Ga", 0.5, 0.25, 0.1669], ["Ga", 0.75, 0.0, 0.1669], ["Ga", 0.5, 0.75, 0.1669], ["Ga", 0.75, 0.5, 0.1669], ["As", 0.125, 0.125, 0.1252], ["As", 0.375, 0.375, 0.1252], ["As", 0.125, 0.625, 0.1252], ["As", 0.375, 0.875, 0.1252], ["As", 0.625, 0.125, 0.1252], ["As", 0.875, 0.375, 0.1252], ["As", 0.625, 0.625, 0.1252], ["As", 0.875, 0.875, 0.1252], ["Ga", 0.9905, 0.0059, 0.0801], ["Ga", 0.2386, 0.2632, 0.084], ["Ga", 0.0011, 0.5037, 0.0814], ["Ga", 0.2416, 0.7571, 0.0825], ["Ga", 0.5022, 0.9988, 0.0841], ["Ga", 0.7489, 0.2483, 0.0819], ["Ga", 0.4963, 0.5023, 0.0835], ["Ga", 0.7526, 0.7525, 0.0814], ["As", 0.1273, 0.3888, 0.0372], ["As", 0.3679, 0.1307, 0.0498], ["As", 0.1057, 0.8736, 0.0373], ["As", 0.3776, 0.6385, 0.0441], ["As", 0.6096, 0.3646, 0.0419], ["As", 0.8596, 0.1259, 0.0343], ["As", 0.6231, 0.8764, 0.0394], ["As", 0.8806, 0.6344, 0.0385], ["Ga", 0.9804, 0.2718, 0.9977], ["Ga", 0.2551, 0.9965, 0.0087], ["Ga", 0.9718, 0.7723, 0.984], ["Ga", 0.2605, 0.535, 0.9964], ["Ga", 0.4852, 0.2258, 0.999], ["Ga", 0.6981, 0.0102, 0.9883], ["Ga", 0.4827, 0.7661, 0.9974], ["Ga", 0.7444, 0.494, 0.0093], ["O", 0.8879, 0.5507, 0.6006], ["O", 0.6874, 0.9361, 0.709], ["Si", 0.8309, 0.9915, 0.5548], ["O", 0.4412, 0.1954, 0.8618], ["O", 0.2718, 0.2986, 0.8264], ["Si", 0.8304, 0.4524, 0.9421], ["Si", 0.6344, 0.9655, 0.666], ["Si", 0.1964, 0.9495, 0.8155], ["O", 0.946, 0.5353, 0.9339], ["O", 0.5518, 0.2114, 0.7941], ["O", 0.6508, 0.1025, 0.6526], ["Si", 0.4857, 0.2531, 0.7552], ["Si", 0.6767, 0.596, 0.6927], ["Si", 0.6765, 0.8334, 0.5917], ["Si", 0.0519, 0.7095, 0.5328], ["O", 0.0516, 0.7929, 0.4934], ["O", 0.2242, 0.3687, 0.9503], ["Si", 0.4028, 0.512, 0.7787], ["O", 0.8558, 0.7384, 0.826], ["O", 0.2946, 0.9339, 0.7036], ["Si", 0.2399, 0.1523, 0.7496], ["O", 0.6988, 0.8757, 0.6361], ["Zr", 0.077, 0.7837, 0.7401], ["O", 0.2194, 0.211, 0.8947], ["O", 0.8746, 0.963, 0.8132], ["O", 0.9406, 0.1299, 0.8627], ["Si", 0.7376, 0.1915, 0.5076], ["Si", 0.8576, 0.4179, 0.701], ["O", 0.7778, 0.7417, 0.5788], ["O", 0.3638, 0.3957, 0.8909], ["Si", 0.4428, 0.5101, 0.6478], ["O", 0.7204, 0.5295, 0.957], ["O", 0.575, 0.2529, 0.7171], ["O", 0.321, 0.4885, 0.4888], ["O", 0.9725, 0.7257, 0.646], ["O", 0.7225, 0.5454, 0.5425], ["Si", 0.8955, 0.6071, 0.6449], ["Si", 0.4789, 0.3263, 0.5861], ["Si", 0.1641, 0.7151, 0.9283], ["O", 0.2141, 0.0658, 0.7867], ["O", 0.4902, 0.8621, 0.7387], ["Si", 0.5745, 0.7239, 0.9044], ["O", 0.6962, 0.9509, 0.5651], ["Si", 0.5908, 0.5195, 0.8454], ["O", 0.3807, 0.7354, 0.6819], ["O", 0.8917, 0.9154, 0.8898], ["Zr", 0.0322, 0.8736, 0.6202], ["O", 0.1713, 0.1139, 0.7089], ["Si", 0.6314, 0.8365, 0.7387], ["O", 0.385, 0.8967, 0.9845], ["O", 0.9409, 0.5039, 0.6744], ["O", 0.7573, 0.3323, 0.5147], ["Si", 0.1977, 0.3695, 0.7943], ["O", 0.5811, 0.5898, 0.8861], ["Si", 0.9436, 0.8798, 0.4801], ["O", 0.9356, 0.5444, 0.8583], ["O", 0.7555, 0.1668, 0.4613], ["O", 0.8439, 0.3302, 0.8093], ["O", 0.5336, 0.0784, 0.9741], ["O", 0.409, 0.8614, 0.4426], ["O", 0.0751, 0.7858, 0.572], ["O", 0.0677, 0.9005, 0.6961], ["Si", 0.3228, 0.1202, 0.4779], ["O", 0.5494, 0.4298, 0.5044], ["O", 0.1247, 0.547, 0.4483], ["O", 0.2569, 0.9961, 0.4905], ["O", 0.3301, 0.516, 0.676], ["O", 0.9999, 0.9987, 0.4612], ["O", 0.9113, 0.8017, 0.7555], ["O", 0.5323, 0.7301, 0.949], ["Zr", 0.8245, 0.2555, 0.8616], ["Si", 0.3154, 0.629, 0.7066], ["O", 0.6769, 0.1675, 0.8562], ["Zr", 0.6345, 0.2679, 0.666], ["O", 0.4506, 0.2885, 0.9519], ["O", 0.4946, 0.9325, 0.6647], ["O", 0.2755, 0.7106, 0.471], ["Si", 0.4371, 0.693, 0.5752], ["O", 0.4221, 0.5956, 0.6103], ["Si", 0.7909, 0.8833, 0.9223], ["O", 0.2918, 0.0821, 0.9638], ["O", 0.0846, 0.9598, 0.8445], ["O", 0.3819, 0.1629, 0.7421], ["O", 0.3884, 0.3988, 0.5587], ["O", 0.6428, 0.7061, 0.7191], ["O", 0.7964, 0.3197, 0.6718], ["Si", 0.3239, 0.273, 0.8696], ["O", 0.4017, 0.6094, 0.7438], ["O", 0.2639, 0.4949, 0.7886], ["O", 0.8593, 0.3782, 0.9831], ["O", 0.5657, 0.5278, 0.6712], ["O", 0.1679, 0.8454, 0.7831], ["O", 0.3349, 0.7794, 0.5587], ["O", 0.8331, 0.8314, 0.965], ["Si", 0.414, 0.0119, 0.9552], ["O", 0.9176, 0.9749, 0.5922], ["O", 0.7594, 0.6371, 0.6566], ["O", 0.3689, 0.1845, 0.5176], ["O", 0.9042, 0.5469, 0.7834], ["Si", 0.8274, 0.617, 0.5636], ["O", 0.6421, 0.6392, 0.436], ["O", 0.0622, 0.3927, 0.803], ["O", 0.7267, 0.005, 0.9361], ["O", 0.6142, 0.3669, 0.5763], ["Si", 0.4808, 0.1196, 0.5391], ["O", 0.4217, 0.9753, 0.9097], ["O", 0.2322, 0.2026, 0.4534], ["O", 0.4869, 0.5537, 0.8138], ["O", 0.3108, 0.9193, 0.8422], ["O", 0.2663, 0.7954, 0.9079], ["Si", 0.8506, 0.5975, 0.8251], ["O", 0.445, 0.0964, 0.4539], ["O", 0.4627, 0.9792, 0.5333], ["Si", 0.176, 0.9907, 0.6851], ["Si", 0.1337, 0.292, 0.9229], ["Si", 0.5627, 0.2367, 0.8413], ["Si", 0.0253, 0.5214, 0.8945], ["O", 0.9298, 0.3639, 0.7372], ["Si", 0.3655, 0.3945, 0.9394], ["Si", 0.4251, 0.4822, 0.5213], ["O", 0.1629, 0.9856, 0.6376], ["O", 0.869, 0.9057, 0.519], ["Si", 0.2122, 0.5839, 0.483], ["O", 0.0697, 0.3846, 0.8916], ["O", 0.5901, 0.3765, 0.8486], ["Si", 0.664, 0.4199, 0.5342], ["O", 0.604, 0.1592, 0.5201], ["O", 0.9264, 0.6413, 0.5309], ["O", 0.7158, 0.5549, 0.8258], ["O", 0.1967, 0.2867, 0.7554], ["O", 0.4668, 0.367, 0.633], ["O", 0.9013, 0.3808, 0.4388], ["O", 0.8272, 0.1235, 0.537], ["Si", 0.934, 0.4058, 0.7834], ["O", 0.1522, 0.609, 0.5253], ["O", 0.696, 0.8449, 0.7802], ["O", 0.4467, 0.3892, 0.7588], ["O", 0.0506, 0.7946, 0.938], ["O", 0.1325, 0.6139, 0.8948], ["O", 0.4781, 0.7847, 0.8742], ["O", 0.8076, 0.3675, 0.9053], ["O", 0.8632, 0.825, 0.4448], ["O", 0.5504, 0.7731, 0.5849], ["O", 0.4609, 0.6134, 0.5357], ["Zr", 0.3554, 0.8652, 0.5066], ["Si", 0.8341, 0.8402, 0.7938], ["Si", 0.9479, 0.9905, 0.8544], ["O", 0.1804, 0.6574, 0.7162], ["Si", 0.4161, 0.8659, 0.6979], ["O", 0.7439, 0.4936, 0.7168], ["O", 0.389, 0.5123, 0.9631], ["O", 0.473, 0.1842, 0.583], ["Si", 0.3657, 0.8676, 0.8836], ["O", 0.1884, 0.6528, 0.9701], ["O", 0.038, 0.2269, 0.9494], ["O", 0.7013, 0.7915, 0.8999]]}, "structure_after_r2scan": {"lattice_angstrom": [[11.336, 0.0, 0.0], [0.0, 11.336, 0.0], [0.0, 0.0, 33.961]], "sites_fractional": [["Ga", 0.0035, 0.9977, 0.4104], ["Ga", 0.2452, 0.2398, 0.4032], ["Ga", 0.9937, 0.4823, 0.4201], ["Ga", 0.2924, 0.7621, 0.4209], ["Ga", 0.4728, 0.9877, 0.4181], ["Ga", 0.7966, 0.2674, 0.4249], ["Ga", 0.5511, 0.5344, 0.4083], ["Ga", 0.7434, 0.732, 0.4189], ["As", 0.1224, 0.3796, 0.3728], ["As", 0.3797, 0.117, 0.3689], ["As", 0.1391, 0.8659, 0.3786], ["As", 0.3822, 0.623, 0.3759], ["As", 0.6393, 0.3634, 0.3797], ["As", 0.8792, 0.1303, 0.3752], ["As", 0.6287, 0.8812, 0.3805], ["As", 0.88, 0.6201, 0.3774], ["Ga", 0.0017, 0.2501, 0.3319], ["Ga", 0.2455, 0.9953, 0.3315], ["Ga", 0.9995, 0.7464, 0.335], ["Ga", 0.2526, 0.5019, 0.3329], ["Ga", 0.5069, 0.2553, 0.3334], ["Ga", 0.7486, 0.0001, 0.3348], ["Ga", 0.5064, 0.7577, 0.3348], ["Ga", 0.7534, 0.4991, 0.3349], ["As", 0.125, 0.125, 0.2921], ["As", 0.375, 0.375, 0.2921], ["As", 0.125, 0.625, 0.2921], ["As", 0.375, 0.875, 0.2921], ["As", 0.625, 0.125, 0.2921], ["As", 0.875, 0.375, 0.2921], ["As", 0.625, 0.625, 0.2921], ["As", 0.875, 0.875, 0.2921], ["Ga", 0.0, 0.0, 0.2504], ["Ga", 0.25, 0.25, 0.2504], ["Ga", 0.0, 0.5, 0.2504], ["Ga", 0.25, 0.75, 0.2504], ["Ga", 0.5, 0.0, 0.2504], ["Ga", 0.75, 0.25, 0.2504], ["Ga", 0.5, 0.5, 0.2504], ["Ga", 0.75, 0.75, 0.2504], ["As", 0.125, 0.375, 0.2086], ["As", 0.375, 0.125, 0.2086], ["As", 0.125, 0.875, 0.2086], ["As", 0.375, 0.625, 0.2086], ["As", 0.625, 0.375, 0.2086], ["As", 0.875, 0.125, 0.2086], ["As", 0.625, 0.875, 0.2086], ["As", 0.875, 0.625, 0.2086], ["Ga", 0.0, 0.25, 0.1669], ["Ga", 0.25, 0.0, 0.1669], ["Ga", 0.0, 0.75, 0.1669], ["Ga", 0.25, 0.5, 0.1669], ["Ga", 0.5, 0.25, 0.1669], ["Ga", 0.75, 0.0, 0.1669], ["Ga", 0.5, 0.75, 0.1669], ["Ga", 0.75, 0.5, 0.1669], ["As", 0.125, 0.125, 0.1252], ["As", 0.375, 0.375, 0.1252], ["As", 0.125, 0.625, 0.1252], ["As", 0.375, 0.875, 0.1252], ["As", 0.625, 0.125, 0.1252], ["As", 0.875, 0.375, 0.1252], ["As", 0.625, 0.625, 0.1252], ["As", 0.875, 0.875, 0.1252], ["Ga", 0.9889, 0.0048, 0.0807], ["Ga", 0.2379, 0.2631, 0.0846], ["Ga", 1.0, 0.5025, 0.0821], ["Ga", 0.2401, 0.7572, 0.0832], ["Ga", 0.5022, 0.9981, 0.0847], ["Ga", 0.7479, 0.2472, 0.082], ["Ga", 0.4953, 0.5011, 0.0839], ["Ga", 0.7521, 0.7517, 0.0821], ["As", 0.1222, 0.3831, 0.0381], ["As", 0.3653, 0.1274, 0.0511], ["As", 0.1011, 0.8688, 0.0387], ["As", 0.3702, 0.632, 0.0453], ["As", 0.6027, 0.3589, 0.0429], ["As", 0.8526, 0.1169, 0.0353], ["As", 0.6183, 0.8704, 0.0407], ["As", 0.8773, 0.6305, 0.0398], ["Ga", 0.9715, 0.2644, 0.0008], ["Ga", 0.25, 0.9921, 0.0114], ["Ga", 0.9665, 0.7645, 0.9864], ["Ga", 0.2509, 0.5258, 0.9984], ["Ga", 0.4802, 0.2177, 0.9994], ["Ga", 0.6878, 0.0005, 0.9888], ["Ga", 0.4737, 0.7602, 0.0003], ["Ga", 0.7384, 0.4898, 0.0128], ["O", 0.8699, 0.5511, 0.6058], ["O", 0.6601, 0.9388, 0.7112], ["Si", 0.818, 0.9913, 0.5567], ["O", 0.4147, 0.1794, 0.861], ["O", 0.2425, 0.2893, 0.8289], ["Si", 0.8164, 0.4371, 0.9456], ["Si", 0.6032, 0.9679, 0.6685], ["Si", 0.1813, 0.9399, 0.8181], ["O", 0.931, 0.5209, 0.9369], ["O", 0.5377, 0.2047, 0.795], ["O", 0.6225, 0.1039, 0.6551], ["Si", 0.4667, 0.2482, 0.757], ["Si", 0.6554, 0.6004, 0.6951], ["Si", 0.6587, 0.834, 0.5934], ["Si", 0.041, 0.7046, 0.5348], ["O", 0.0397, 0.7901, 0.4965], ["O", 0.2116, 0.3495, 0.953], ["Si", 0.3734, 0.5022, 0.7831], ["O", 0.8259, 0.7223, 0.8281], ["O", 0.2607, 0.9132, 0.7108], ["Si", 0.2235, 0.1437, 0.752], ["O", 0.6643, 0.8767, 0.6386], ["Zr", 0.0598, 0.7808, 0.7415], ["O", 0.1982, 0.1957, 0.8966], ["O", 0.8669, 0.9437, 0.8154], ["O", 0.9153, 0.1109, 0.8676], ["Si", 0.7246, 0.1945, 0.5101], ["Si", 0.8286, 0.4171, 0.704], ["O", 0.7653, 0.7432, 0.5843], ["O", 0.3433, 0.3795, 0.8926], ["Si", 0.4241, 0.5146, 0.6485], ["O", 0.7076, 0.5165, 0.9603], ["O", 0.5505, 0.2591, 0.7179], ["O", 0.309, 0.4885, 0.4886], ["O", 0.9616, 0.7235, 0.6513], ["O", 0.707, 0.5476, 0.5475], ["Si", 0.879, 0.608, 0.6497], ["Si", 0.4593, 0.3299, 0.5868], ["Si", 0.1519, 0.7057, 0.9296], ["O", 0.1978, 0.0557, 0.789], ["O", 0.4674, 0.8642, 0.7441], ["Si", 0.5589, 0.708, 0.9071], ["O", 0.6834, 0.9504, 0.5673], ["Si", 0.5621, 0.503, 0.85], ["O", 0.3695, 0.7308, 0.6872], ["O", 0.881, 0.8913, 0.8914], ["Zr", 0.0145, 0.8677, 0.6213], ["O", 0.1601, 0.1089, 0.7102], ["Si", 0.609, 0.8389, 0.7415], ["O", 0.3773, 0.8913, 0.9882], ["O", 0.9183, 0.5042, 0.6803], ["O", 0.7465, 0.3339, 0.5201], ["Si", 0.1691, 0.3587, 0.7963], ["O", 0.5544, 0.5711, 0.8913], ["Si", 0.9278, 0.8717, 0.4822], ["O", 0.9098, 0.5311, 0.8617], ["O", 0.7418, 0.1725, 0.464], ["O", 0.8163, 0.3106, 0.8134], ["O", 0.5265, 0.0678, 0.9754], ["O", 0.4032, 0.8607, 0.4451], ["O", 0.0627, 0.7789, 0.5749], ["O", 0.0356, 0.9094, 0.7022], ["Si", 0.3099, 0.1202, 0.4785], ["O", 0.5379, 0.4306, 0.5065], ["O", 0.1102, 0.5487, 0.4502], ["O", 0.2431, 0.9975, 0.4923], ["O", 0.3152, 0.5142, 0.6786], ["O", 0.9794, 0.9894, 0.4616], ["O", 0.8939, 0.7804, 0.758], ["O", 0.5162, 0.7213, 0.9515], ["Zr", 0.7986, 0.2355, 0.8657], ["Si", 0.299, 0.6242, 0.7098], ["O", 0.6496, 0.1503, 0.8599], ["Zr", 0.6065, 0.2706, 0.6658], ["O", 0.4424, 0.2767, 0.9524], ["O", 0.4618, 0.9403, 0.6708], ["O", 0.2642, 0.7114, 0.4726], ["Si", 0.4196, 0.6941, 0.5752], ["O", 0.4003, 0.601, 0.6118], ["Si", 0.7803, 0.8612, 0.9242], ["O", 0.2855, 0.0757, 0.9659], ["O", 0.0743, 0.9551, 0.849], ["O", 0.3654, 0.1538, 0.7455], ["O", 0.3705, 0.4024, 0.5592], ["O", 0.6166, 0.7078, 0.7222], ["O", 0.7665, 0.3249, 0.6731], ["Si", 0.3, 0.2589, 0.8706], ["O", 0.3772, 0.6011, 0.7489], ["O", 0.2334, 0.4858, 0.7923], ["O", 0.8493, 0.3706, 0.988], ["O", 0.5479, 0.5336, 0.6714], ["O", 0.1451, 0.835, 0.7872], ["O", 0.3195, 0.7821, 0.5592], ["O", 0.8241, 0.8118, 0.9669], ["Si", 0.4051, 0.0025, 0.9568], ["O", 0.9011, 0.9751, 0.5955], ["O", 0.7453, 0.6457, 0.6619], ["O", 0.3542, 0.1871, 0.5183], ["O", 0.872, 0.5277, 0.7872], ["Si", 0.8136, 0.6181, 0.568], ["O", 0.6311, 0.6324, 0.4384], ["O", 0.0322, 0.3749, 0.8048], ["O", 0.7176, 0.985, 0.9371], ["O", 0.5952, 0.3715, 0.5789], ["Si", 0.4652, 0.1227, 0.5403], ["O", 0.4098, 0.9616, 0.9117], ["O", 0.2192, 0.1994, 0.4531], ["O", 0.4551, 0.5383, 0.8198], ["O", 0.2977, 0.9078, 0.844], ["O", 0.2585, 0.7796, 0.9092], ["Si", 0.8221, 0.5815, 0.8285], ["O", 0.4347, 0.0923, 0.4569], ["O", 0.4483, 0.982, 0.5365], ["Si", 0.1523, 0.9826, 0.6889], ["Si", 0.1172, 0.2803, 0.9248], ["Si", 0.5393, 0.222, 0.8428], ["Si", 0.0059, 0.5113, 0.8964], ["O", 0.8935, 0.3507, 0.7396], ["Si", 0.3509, 0.3787, 0.9409], ["Si", 0.4113, 0.4827, 0.5214], ["O", 0.1475, 0.97, 0.6416], ["O", 0.8616, 0.9039, 0.5227], ["Si", 0.2002, 0.5847, 0.4837], ["O", 0.0572, 0.377, 0.8941], ["O", 0.5649, 0.3601, 0.8534], ["Si", 0.6503, 0.4224, 0.537], ["O", 0.5907, 0.1643, 0.5236], ["O", 0.9148, 0.6377, 0.5359], ["O", 0.6874, 0.5392, 0.831], ["O", 0.1754, 0.2763, 0.7577], ["O", 0.4459, 0.3716, 0.6338], ["O", 0.894, 0.3797, 0.4421], ["O", 0.813, 0.1236, 0.5395], ["Si", 0.9022, 0.3875, 0.7861], ["O", 0.1422, 0.6055, 0.527], ["O", 0.6802, 0.8448, 0.7819], ["O", 0.4177, 0.3793, 0.764], ["O", 0.0488, 0.7954, 0.9419], ["O", 0.1087, 0.609, 0.8962], ["O", 0.4685, 0.7731, 0.8759], ["O", 0.7927, 0.3457, 0.9106], ["O", 0.8411, 0.8031, 0.4532], ["O", 0.5357, 0.7699, 0.5852], ["O", 0.4455, 0.613, 0.5367], ["Zr", 0.3451, 0.8686, 0.5068], ["Si", 0.8169, 0.8247, 0.7956], ["Si", 0.9345, 0.9734, 0.8572], ["O", 0.1635, 0.6541, 0.7184], ["Si", 0.3913, 0.8635, 0.7035], ["O", 0.7181, 0.4967, 0.7202], ["O", 0.3763, 0.4954, 0.9653], ["O", 0.4539, 0.1879, 0.5847], ["Si", 0.3551, 0.8549, 0.8847], ["O", 0.1743, 0.6383, 0.9709], ["O", 0.0209, 0.2183, 0.9519], ["O", 0.6895, 0.7679, 0.9032]]}, "definitions": "The barrier for holes is the channel's valence edge less the insulator's, and that for electrons is the insulator's conduction edge less the channel's. By our own rule, the glass's valence edge passes over one filled level for every 20 anions, which in oxides usually puts it 0.2 to 0.7 eV under the highest, and with nitrogen can put it further. Its conduction edge passes over up to as many empty levels that are spread over fewer than ten atoms.", "run_times": ["r²SCAN and HSE06 on the channel's crystal in our DFT code (8 atoms): 46 s on 16 vCPUs (Intel Xeon).", "melt, quench and vibrations of the glass with PET-MAD, 6 runs (114 atoms): 2,374 to 2,482 s each on 4 vCPUs (AMD EPYC).", "r²SCAN relaxation of the glass in our DFT code, 6 runs (114 atoms): 124 to 277 s each on 16 vCPUs (AMD EPYC, Intel Xeon).", "levels of the glass in our DFT code, once with HSE06 and twice with dielectric-dependent PBE0, 6 runs (114 atoms): 188 to 464 s each on 16 vCPUs (AMD EPYC, Intel Xeon).", "melt and quench of the insulator on the channel with PET-MAD, 10 runs (244 atoms): 585 to 1,295 s each on 16 vCPUs (AMD EPYC, Intel Xeon).", "r²SCAN relaxation of the stack in our DFT code, 10 runs (244 atoms): 261 to 763 s each on 16 vCPUs (AMD EPYC, Intel Xeon)."]}